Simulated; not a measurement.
{"film": "amorphous In–Ga oxide (In:Ga = 1:1)", "defect": "one added H", "method": "Plane-wave PAW DFT in VASP 6.6.1, with the potentials In_d, Ga_d_GW, Zn, O and H, at 450 eV, in a periodic amorphous cell of about 72 metal atoms, made self-consistent at the one k-point (¼, ¼, ¼). Each run begins with a rough one in PBEsol, which in a charged cell gives a BRMIX warning, as it starts from neutral atoms. Every run is a single point at a structure that r²SCAN relaxed in our DFT code, in a cell that a learned potential had quenched. A defect's structure is a minimum from a search about one site. It needn't be the lowest there, nor its charge the stable one. The cell has one defect for about 100 O, and a uniform background cancels any charge. Its O are matched to the perfect film's by the least movement, which also names any vacant site, and a distance from the defect is from the nearest of that site and its H. The O K edge is the absorption of X-rays by one O's 1s electron, in the dipole approximation, as the mean of three polarisations. The cell is made self-consistent, without spin, with a whole 1s electron or half of one taken from that O and from the cell, in the meta-GGA r²SCAN or LAK. With that density held, the empty levels are found at four special k-points. A line's energy is its level, plus the cost in total energy of the whole hole in the same functional, plus one constant for each method, which puts crystalline ZnO's highest peak at 537.6 eV, the median of seven published spectra, which span 1.1 eV. Lines are Gaussians, 1 eV wide at half height, and there are no vibrations or excitations of a second electron. Everything is for 528 to 548 eV. The edge is where the cross-section first reaches 0.25 Mb, the mean energy is weighted by it, and a peak is a maximum that stands out by 3% of the highest. An initial-state shift is the depth of r²SCAN's 1s level with no hole, less the mean in the perfect cell. For that, the levels of the half of the atoms that lie furthest from the defect are aligned with the perfect cell's. The O is the hydroxyl's, or at a vacancy the one within 4 Å whose level the vacancy changes most, up or down. It's compared with the O at the same site of the perfect film. A film's spectrum would be the mean over all its O. The initial-state shifts aren't corrected for the charged defect's periodic images or background. In, Ga and Zn count as bonded to O within 2.65, 2.35 and 2.5 Å, and to H within 2.45, 2.2 and 2.25, and H to O within 1.3.", "film's_making": "The film is modelled by 8 cubic, periodic and stoichiometric cells of 180 atoms, with no surface and no hydrogen of their own. A learned potential cooled each from a melt, at 10 K/ps from 1,900 to 700 K, at no pressure. r²SCAN relaxed the cells to zero pressure, though a cube keeps a shear stress of about 1 GPa, and aged them: it put a vacancy (neutral, and +2) or a proton at each O, or a hydride beside each metal atom, relaxed, undid that and relaxed again, and kept any form that was over 0.04 eV lower with no O–O or metal–metal bond. A wider search can still find lower ones. A sputtered or ALD film isn't made so, and its structure may differ.", "known_errors": "At three sites in r²SCAN with a whole hole, a 3×3×3 mesh in place of the four k-points changed the cross-section by 1% on average, and moved the edge and peaks by at most 0.1 eV, though a faint peak can come or go. No larger cell was tried, and no second code has repeated a spectrum.", "lab_check": "Six measured peaks of crystalline β-Ga₂O₃, In₂O₃ and Mg(OH)₂ were compared with our nearest ones. On the scale that we had fixed beforehand, from the highest peaks of ZnO and MgO, r²SCAN's with a whole hole were 1.0 eV off on average, or 30% of the peaks' spacing, which misses our bar of 15%. That matched different peaks of MgO, so after seeing the spectra we set the scale here on ZnO alone. On it the miss is 0.5 eV (15%) with a whole hole in either functional, which is no fresh test. Half a hole does as well on the oxides, but gives no separate first peak in the hydroxide. The heights weren't checked, and we found no measured spectrum of a film like these or of a defect.", "series": "O K edges: added H atoms in amorphous In–Ga oxide (In:Ga = 1:1)", "cell": {"name": "cell 2, site 133", "atoms_with_no_defect": "In36 Ga36 O108", "side_Å": 13.21, "film's_density_g/cm³": 6.02}, "charge": "+1", "hydrogen_is": "a hydroxyl", "atoms_within_4_Å_of_the_defect_or_described_below,_by_their_numbers_in_this_cell,_xyz_in_Å": "H 180: 0.00 0.00 0.00; O 135: 0.18 0.62 -0.74; O 164: -0.86 -1.48 0.51; In 26: -1.04 -1.83 -1.72; In 2: -1.27 2.25 -0.84; In 10: 2.00 1.80 -0.46; O 99: 1.52 0.26 2.30; O 139: -1.45 2.31 1.28; Ga 63: -2.46 -1.21 1.29; O 120: 2.06 -2.10 0.77; In 19: -0.25 -0.23 3.26; O 108: 0.49 3.31 -0.12; O 133: 3.19 0.04 -1.01; O 172: -2.17 0.08 2.60; In 32: 0.28 -3.20 1.10; O 145: 0.38 -1.05 -3.21; Ga 50: 2.96 -1.81 -0.76; Ga 37: 0.50 0.77 -3.44; O 98: -2.69 -0.66 -2.37; O 143: -1.04 1.73 -3.04; O 173: 0.00 -3.54 -1.01; O 137: 1.95 1.70 -2.71; Ga 49: -0.08 3.58 1.68; O 104: -3.32 1.89 -1.06", "O": "atom 135", "is": "a hydroxyl's O", "neighbours_(and_how_many_O_each_metal_has)": "In at 2.18 Å (6 O), In at 2.19 Å (6 O); H at 0.981 Å", "from_the_defect_Å": 0.98, "in_the_perfect_film": "In at 2.12 Å (5 O), In at 2.19 Å (6 O), In at 2.22 Å (6 O), Ga at 2.22 Å (5 O)", "moved_from_there_Å": 0.4, "initial-state_shift_in_r²SCAN_eV": 0.26, "of_which_the_change_from_the_perfect_film_eV": 0.58, "absorption_in_the_perfect_film": {"cross-section_in_Mb_at_every_0.5_eV_from_528_eV": {"r²SCAN, whole hole": "0.00 0.00 0.00 0.00 0.01 0.04 0.14 0.37 0.74 1.00 0.90 0.66 0.58 0.59 0.55 0.49 0.50 0.56 0.66 0.71 0.76 0.81 0.82 0.85 0.79 0.69 0.63 0.54 0.44 0.36 0.32 0.30 0.27 0.26 0.27 0.26 0.27 0.30 0.33 0.35 0.34", "r²SCAN, half a hole": "0.00 0.00 0.00 0.01 0.03 0.09 0.20 0.41 0.73 1.02 0.99 0.78 0.67 0.67 0.61 0.54 0.54 0.62 0.70 0.77 0.86 0.91 0.97 1.05 1.02 0.95 0.83 0.69 0.57 0.49 0.43 0.36 0.33 0.32 0.30 0.31 0.33 0.36 0.37 0.36 0.37", "LAK, whole hole": "0.00 0.00 0.00 0.00 0.01 0.05 0.16 0.41 0.76 0.98 0.86 0.62 0.56 0.58 0.53 0.48 0.49 0.54 0.63 0.67 0.70 0.76 0.78 0.82 0.77 0.69 0.63 0.52 0.43 0.36 0.32 0.30 0.27 0.26 0.26 0.25 0.26 0.30 0.33 0.34 0.34"}, "peaks_in_eV_(and_Mb)": {"r²SCAN, whole hole": "532.6 (1.01), 539.5 (0.85)", "r²SCAN, half a hole": "532.7 (1.05), 539.6 (1.05)", "LAK, whole hole": "532.5 (0.99), 539.5 (0.82)"}, "edge_eV": {"r²SCAN, whole hole": 531.28, "r²SCAN, half a hole": 531.13, "LAK, whole hole": 531.22}, "mean_energy_eV": {"r²SCAN, whole hole": 538.26, "r²SCAN, half a hole": 538.42, "LAK, whole hole": 538.25}}, "absorption_with_the_defect": {"cross-section_in_Mb_at_every_0.5_eV_from_528_eV": {"r²SCAN, whole hole": "0.00 0.00 0.00 0.00 0.00 0.00 0.00 0.01 0.04 0.12 0.28 0.53 0.75 0.74 0.58 0.54 0.68 0.93 0.99 0.81 0.73 0.92 1.19 1.24 1.07 0.87 0.69 0.55 0.48 0.47 0.45 0.39 0.33 0.32 0.32 0.34 0.33 0.31 0.32 0.36 0.41", "r²SCAN, half a hole": "0.00 0.00 0.00 0.00 0.00 0.00 0.01 0.03 0.07 0.15 0.28 0.49 0.71 0.78 0.67 0.49 0.48 0.56 0.63 0.62 0.61 0.71 0.95 1.29 1.52 1.43 1.09 0.87 0.78 0.73 0.66 0.55 0.45 0.41 0.43 0.42 0.39 0.38 0.41 0.46 0.46", "LAK, whole hole": "0.00 0.00 0.00 0.00 0.00 0.00 0.00 0.01 0.03 0.10 0.25 0.49 0.74 0.79 0.63 0.58 0.74 0.99 0.99 0.77 0.66 0.81 1.06 1.14 1.03 0.87 0.72 0.57 0.48 0.46 0.46 0.41 0.34 0.32 0.32 0.33 0.33 0.31 0.31 0.35 0.40"}, "peaks_in_eV_(and_Mb)": {"r²SCAN, whole hole": "534.2 (0.78), 536.8 (1.00), 539.3 (1.26)", "r²SCAN, half a hole": "534.4 (0.78), 540.1 (1.54)", "LAK, whole hole": "534.3 (0.81), 536.7 (1.04), 539.4 (1.15)"}, "edge_eV": {"r²SCAN, whole hole": 532.92, "r²SCAN, half a hole": 532.92, "LAK, whole hole": 532.99}, "mean_energy_eV": {"r²SCAN, whole hole": 539.34, "r²SCAN, half a hole": 539.96, "LAK, whole hole": 539.33}}, "change_from_the_perfect_film_eV": {"edge": {"r²SCAN, whole hole": 1.64, "r²SCAN, half a hole": 1.78, "LAK, whole hole": 1.77}, "mean energy": {"r²SCAN, whole hole": 1.08, "r²SCAN, half a hole": 1.54, "LAK, whole hole": 1.08}}, "run_times": ["r²SCAN ground state, with core levels and field gradients, in VASP, 2 runs (180 to 181 atoms): 407 to 705 s each on 16 vCPUs (AMD EPYC).", "r²SCAN single point with a core hole, and its absorption at that density, in VASP, 2 runs (180 to 181 atoms): 2,239 to 3,316 s each on 16 vCPUs (AMD EPYC, Intel Xeon).", "r²SCAN single point with half a core hole, and its absorption at that density, in VASP, 2 runs (180 to 181 atoms): 2,858 to 2,905 s each on 16 vCPUs (AMD EPYC).", "LAK single point with a core hole, and its absorption at that density, in VASP, 2 runs (180 to 181 atoms): 2,559 to 2,865 s each on 16 vCPUs (Intel Xeon).", "LAK ground state, with core levels and field gradients, in VASP, 2 runs (180 to 181 atoms): 753 to 845 s each on 16 vCPUs (AMD EPYC, Intel Xeon)."]}